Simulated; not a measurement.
{"formula": "Na2BeB2O5", "space_group": "C2/c", "property": "point defect", "of": {"defect": "interstitial O"}, "method": {"name": "DD-RSH-CAM supercell at one k-point, with the atoms held where r²SCAN left them after a search in PBEsol, and corrected for its size", "program": "VASP 6.6.1, with our DFT code for the band gap and the permittivities, and pydefect 0.10.1 for the correction"}, "notes": ["Charges from +2 to −2 were calculated, in a supercell of 80 atoms whose images lie 9.7 Å apart. There, at one mean-value k-point, away from Γ, VASP relaxed 16 defect structures with PBEsol, and then, with r²SCAN, the best at each charge that the defect held. A relaxation stops, often at its first step in the second functional, once it is predicted to gain under 4 meV more in the first or 8 meV in the second, and that gain is counted. One that runs out of steps may have up to 50 meV left. The size correction (after Kumagai and Oba) uses a static permittivity of 4.6 to 6.1 by axis.", "Each charge's spin was chosen at a k-point that splits degenerate levels, and in PBEsol unless another came close there, so a higher one may be the true one. Only its likeliest places were calculated, so a lower one may have been missed. Only the nearest neighbours are listed, so longer bonds may be left out.", "The remaining notes are on the crystal's structure and ground state.", "The gap in r²SCAN is typically 20 to 30% too narrow, by our tests."], "caution": "Some of these results are doubtful; see the notes after them.", "values": {"host_band_gap_eV": 9.64, "stable_charges": [1, 0, -2], "further_charges_may_be_stable": true, "transition_levels": [{"charges": "+1/0", "above_valence_band_eV": 2.48, "below_conduction_band_eV": 7.16}, {"charges": "0/-2", "above_valence_band_eV": 5.22, "below_conduction_band_eV": 4.42}]}, "structure": {"cell": {"a": 5.782, "b": 8.143, "c": 8.868, "beta": 100.28}, "sites": [["Na", "8f", 0.0148, 0.1948, 0.0749], ["Be", "4e", 0, 0.7904, 0.25], ["B", "8f", 0.1652, 0.4928, 0.6768], ["O", "4e", 0, 0.4267, 0.25], ["O", "8f", 0.1559, 0.3277, 0.6588], ["O", "8f", 0.1697, 0.0888, 0.8722]], "relaxed_in": "r²SCAN", "starting_structure": "a measured one from the Crystallography Open Database"}, "ground_state": {"method": "r²SCAN", "program": "our DFT code", "energy_above_hull_meV_per_atom": 0, "magnetic_order": "none"}, "notes_on_the_results": {"notes": ["VASP then ran DD-RSH-CAM on five of the defect's structures and on the perfect cell, with the atoms held. Those are the states that were stable in r²SCAN or might become so, and the hybrid hasn't tested any other charge. The valence-band top is the perfect cell's highest level, moved by r²SCAN's step from its k-point to the true top, and the gap of 9.6 eV is DD-RSH-CAM's by our DFT code. DD-RSH-CAM's share of exact exchange falls from 100% at short range to 42% at long range, which is the inverse of the crystal's electronic permittivity, and is half way between at 0.3 Å.", "As the Fermi level rises through the gap, the defect's charge goes from +1 to 0, then −2. (+1/0) lies 2.48 eV above the valence-band top and 7.16 eV below the conduction-band bottom. (0/−2) lies 5.22 eV above the valence-band top and 4.42 eV below the conduction-band bottom. It takes more than one electron at once, but there the charge −1 lies 0.05 eV higher, so near that a negative U isn't shown.", "Counting from the valence-band top, the study from r²SCAN's energies, in HSE06's gap of 6.8 eV, has (+1/0) at 0.38 eV; (0/−1) at 2.99 eV; (−1/−2) at 3.43 eV. That puts (+1/0) 6.38 eV, (0/−1) 3.77 eV and (−1/−2) 3.33 eV below HSE06's conduction-band bottom.", "At a charge of −2, it has 2 B at 1.47 Å. At a charge of 0, it has 1 B at 1.49 Å, 1 O at 1.53 Å and 1 Na at 2.27 Å. At a charge of +1, with one unpaired electron and 80% of the atoms' spin on one O, it has 1 O at 1.37 Å.", "At a charge of +1, DD-RSH-CAM leaves a force of 2.8 eV/Å, net of any in the perfect cell, on an atom, so that state might gain up to some tenths of an eV by relaxing.", "In the study in r²SCAN, the last hole at a charge of +1 is bound hardly more deeply, if at all, than one that traps itself in the perfect crystal, which gains 1.08 eV with its self-interaction avoided. So it may belong or pass to the host, and that charge may not be stable. In our tests on nine oxides of Zn, Cd or main-group metals, DD-RSH-CAM's gap was always wider than the measured one, by 0.7 eV on average. So this gap may be too wide, and levels may lie nearer one edge or both than is given."], "on_the_method": {"known_error": "This sort of defect wasn't checked systematically, but donors' levels deeper than 0.1 eV were 0.4 eV from measured ones on average, and anion vacancies' 0.2 eV."}}, "run_times": {"this_property": ["Our DFT code, r²SCAN DFPT permittivity and Born charges with their ground state (20 atoms, 42 k-points, further k-points of its own for the field's response): 11 s on 16 vCPUs (AMD EPYC).", "Our DFT code, RPA@r²SCAN dielectric matrix at one q-point with its ground state (20 atoms, 3 k-points, 857 empty bands, 150 eV screening cutoff): 12 s on 16 vCPUs (Intel Xeon).", "Our DFT code, DD-RSH-CAM single point (20 atoms, 30 k-points): 29 s on 16 vCPUs (Intel Xeon).", "Our DFT code, DD-RSH-CAM's screened stand-in single point with band energies (20 atoms, 30 k-points, bands at 2 k-points): 47 s on 16 vCPUs (Intel Xeon).", "Our DFT code, r²SCAN single point (20 atoms, 42 k-points): 16 s on 4 vCPUs (Intel Xeon).", "Our DFT code, HSE06 single point with band energies (20 atoms, 30 k-points, bands at 2 k-points): 78 s on 16 vCPUs (Intel Xeon).", "Our DFT code, r²SCAN single point with band energies (20 atoms, 108 k-points, bands at 4 k-points): 22 s on 4 vCPUs (Intel Xeon).", "Our DFT code, r²SCAN DFPT Γ-point phonons, permittivity and Born charges with their ground state (20 atoms, 42 k-points, further k-points of its own for the field's response): 41 s on 16 vCPUs (Intel Xeon).", "pydefect, finite-size charge corrections, 19 runs: 1 to 2 s each on 4 vCPUs (AMD EPYC), summing to 32 s.", "Its runs, timed or not, include those on the perfect crystal, and the semilocal search for the defect's structures."]}}